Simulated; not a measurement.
{"formula": "Rb2GeSi3O9", "space_group": "P6_3/m", "property": "infrared spectrum", "method": {"name": "r²SCAN, from the harmonic vibrations at Γ and the Born charges", "program": "dft", "known_error": "In our tests of r²SCAN on 200 measured infrared and Raman lines of 41 crystals, half of the frequencies were within 1.6% and nine in ten within 7%, soft ones worst, but no intensity was compared with a measurement."}, "notes": ["By symmetry, the optical modes are 8Ag + 6E1g + 8E2g, seen in Raman spectra alone; 6Au + 8E1u, seen in infrared spectra alone; and 6Bg + 9Bu + 7E2u, seen in neither.", "Only a few kinds of bond are examined in naming a mode's motion, so it may also stretch others.", "The lines are at their harmonic, transverse frequencies. Stability away from Γ wasn't calculated. Intensities are areas, averaged over directions and for a mole of the formula as it's written. A relative one has the largest as 100, and is null where symmetry forbids the line. Brackets give the direction of the field that is absorbed. Only the main shares of the kinetic energy are given.", "The remaining notes are on the crystal's structure and ground state.", "The gap in r²SCAN is typically 20 to 30% too narrow, by our tests."], "caution": "Some of these results are doubtful; see the notes after them.", "values": {"infrared_active_lines": 14, "strongest_line_cm-1": 963, "its_intensity_km_per_mol": 3113, "total_intensity_km_per_mol": 10433, "highest_polar_longitudinal_frequency_cm-1": 1146, "lines": [{"frequency_cm-1": 79, "symmetry": "E2u", "relative_intensity": null, "raman_active": false, "kinetic_energy": "Rb 97%"}, {"frequency_cm-1": 83, "symmetry": "Bg", "relative_intensity": null, "raman_active": false, "kinetic_energy": "Rb 98%"}, {"frequency_cm-1": 87, "symmetry": "E1g", "relative_intensity": null, "raman_active": true, "kinetic_energy": "Rb 68%, O 27%"}, {"frequency_cm-1": 92, "symmetry": "E2g", "relative_intensity": null, "raman_active": true, "kinetic_energy": "Rb 94%"}, {"frequency_cm-1": 99, "symmetry": "Ag", "relative_intensity": null, "raman_active": true, "kinetic_energy": "Rb 98%"}, {"frequency_cm-1": 105, "symmetry": "Bu", "relative_intensity": null, "raman_active": false, "kinetic_energy": "Rb 98%"}, {"frequency_cm-1": 106, "symmetry": "Au (∥ c)", "relative_intensity": 1, "raman_active": false, "kinetic_energy": "Rb 63%, O 17%"}, {"frequency_cm-1": 108, "symmetry": "E1g", "relative_intensity": null, "raman_active": true, "kinetic_energy": "O 59%, Rb 32%", "motion": "turns Si₃O₉ groups"}, {"frequency_cm-1": 109, "symmetry": "E1u (⊥ c)", "relative_intensity": 5, "raman_active": false, "kinetic_energy": "Rb 64%, O 18%"}, {"frequency_cm-1": 155, "symmetry": "Bg", "relative_intensity": null, "raman_active": false, "kinetic_energy": "O 88%", "motion": "bends Si₃O₉ groups"}, {"frequency_cm-1": 165, "symmetry": "E2u", "relative_intensity": null, "raman_active": false, "kinetic_energy": "O 53%, Ge 44%"}, {"frequency_cm-1": 169, "symmetry": "E2g", "relative_intensity": null, "raman_active": true, "kinetic_energy": "O 58%, Si 36%", "motion": "shifts Si₃O₉ groups"}, {"frequency_cm-1": 181, "symmetry": "Ag", "relative_intensity": null, "raman_active": true, "kinetic_energy": "O 74%, Si 25%", "motion": "turns Si₃O₉ groups"}, {"frequency_cm-1": 225, "symmetry": "Au (∥ c)", "relative_intensity": 1, "raman_active": false, "kinetic_energy": "O 90%", "motion": "bends Si₃O₉ groups"}, {"frequency_cm-1": 226, "symmetry": "Bu", "relative_intensity": null, "raman_active": false, "kinetic_energy": "O 57%, Si 30%", "motion": "turns Si₃O₉ groups"}, {"frequency_cm-1": 229, "symmetry": "E2u", "relative_intensity": null, "raman_active": false, "kinetic_energy": "O 85%", "motion": "bends Si₃O₉ groups"}, {"frequency_cm-1": 241, "symmetry": "E1g", "relative_intensity": null, "raman_active": true, "kinetic_energy": "O 99%", "motion": "bends Si₃O₉ groups"}, {"frequency_cm-1": 245, "symmetry": "E1u (⊥ c)", "relative_intensity": 2, "raman_active": false, "kinetic_energy": "O 55%, Ge 27%, Si 18%", "motion": "bends Si₃O₉ groups"}, {"frequency_cm-1": 250, "symmetry": "E2u", "relative_intensity": null, "raman_active": false, "kinetic_energy": "O 64%, Si 23%", "motion": "turns Si₃O₉ groups"}, {"frequency_cm-1": 291, "symmetry": "Bg", "relative_intensity": null, "raman_active": false, "kinetic_energy": "O 78%, Si 22%", "motion": "shifts Si₃O₉ groups"}, {"frequency_cm-1": 294, "symmetry": "E2g", "relative_intensity": null, "raman_active": true, "kinetic_energy": "O 88%", "motion": "bends Si₃O₉ groups"}, {"frequency_cm-1": 300, "symmetry": "Bu", "relative_intensity": null, "raman_active": false, "kinetic_energy": "Ge 75%"}, {"frequency_cm-1": 307, "symmetry": "Au (∥ c)", "relative_intensity": 25, "raman_active": false, "kinetic_energy": "Ge 55%, O 45%"}, {"frequency_cm-1": 351, "symmetry": "E1u (⊥ c)", "relative_intensity": 17, "raman_active": false, "kinetic_energy": "O 65%, Ge 25%", "motion": "bends Si₃O₉ groups"}, {"frequency_cm-1": 362, "symmetry": "Ag", "relative_intensity": null, "raman_active": true, "kinetic_energy": "O 54%, Si 46%", "motion": "bends Si₃O₉ groups"}, {"frequency_cm-1": 372, "symmetry": "Bu", "relative_intensity": null, "raman_active": false, "kinetic_energy": "O 67%, Si 31%", "motion": "bends Si₃O₉ groups"}, {"frequency_cm-1": 372, "symmetry": "Bg", "relative_intensity": null, "raman_active": false, "kinetic_energy": "O 98%", "motion": "bends Si₃O₉ groups"}, {"frequency_cm-1": 385, "symmetry": "E2u", "relative_intensity": null, "raman_active": false, "kinetic_energy": "O 82%", "motion": "bends Si₃O₉ groups"}, {"frequency_cm-1": 390, "symmetry": "Au (∥ c)", "relative_intensity": 0, "raman_active": false, "kinetic_energy": "O 98%", "motion": "bends Si₃O₉ groups"}, {"frequency_cm-1": 399, "symmetry": "E1u (⊥ c)", "relative_intensity": 25, "raman_active": false, "kinetic_energy": "O 79%, Si 16%", "motion": "bends Si₃O₉ groups"}, {"frequency_cm-1": 402, "symmetry": "E1g", "relative_intensity": null, "raman_active": true, "kinetic_energy": "O 89%", "motion": "bends Si₃O₉ groups"}, {"frequency_cm-1": 402, "symmetry": "E2g", "relative_intensity": null, "raman_active": true, "kinetic_energy": "O 57%, Si 43%", "motion": "bends Si₃O₉ groups"}, {"frequency_cm-1": 430, "symmetry": "E2g", "relative_intensity": null, "raman_active": true, "kinetic_energy": "O 97%", "motion": "bends Si₃O₉ groups"}, {"frequency_cm-1": 447, "symmetry": "E1u (⊥ c)", "relative_intensity": 20, "raman_active": false, "kinetic_energy": "O 56%, Si 26%, Ge 18%", "motion": "bends Si₃O₉ groups"}, {"frequency_cm-1": 499, "symmetry": "Bu", "relative_intensity": null, "raman_active": false, "kinetic_energy": "O 83%, Si 17%", "motion": "bends Si₃O₉ groups"}, {"frequency_cm-1": 501, "symmetry": "Ag", "relative_intensity": null, "raman_active": true, "kinetic_energy": "O 85%, Si 15%", "motion": "bends Si₃O₉ groups"}, {"frequency_cm-1": 511, "symmetry": "E1g", "relative_intensity": null, "raman_active": true, "kinetic_energy": "O 68%, Si 32%", "motion": "bends Si₃O₉ groups"}, {"frequency_cm-1": 549, "symmetry": "E2u", "relative_intensity": null, "raman_active": false, "kinetic_energy": "O 53%, Si 33%", "motion": "bends Si₃O₉ groups"}, {"frequency_cm-1": 561, "symmetry": "Ag", "relative_intensity": null, "raman_active": true, "kinetic_energy": "O 93%", "motion": "bends Si₃O₉ groups"}, {"frequency_cm-1": 566, "symmetry": "Bu", "relative_intensity": null, "raman_active": false, "kinetic_energy": "O 94%", "motion": "bends Si₃O₉ groups"}, {"frequency_cm-1": 580, "symmetry": "Au (∥ c)", "relative_intensity": 2, "raman_active": false, "kinetic_energy": "O 61%, Si 29%", "motion": "bends Si₃O₉ groups"}, {"frequency_cm-1": 597, "symmetry": "Bg", "relative_intensity": null, "raman_active": false, "kinetic_energy": "O 71%, Si 29%", "motion": "bends Si₃O₉ groups"}, {"frequency_cm-1": 627, "symmetry": "Ag", "relative_intensity": null, "raman_active": true, "kinetic_energy": "Si 65%, O 35%", "motion": "stretches Si–O symmetrically"}, {"frequency_cm-1": 635, "symmetry": "Bu", "relative_intensity": null, "raman_active": false, "kinetic_energy": "Si 60%, O 32%", "motion": "stretches Si–O symmetrically"}, {"frequency_cm-1": 718, "symmetry": "E2g", "relative_intensity": null, "raman_active": true, "kinetic_energy": "Si 62%, O 38%", "motion": "stretches Si–O"}, {"frequency_cm-1": 721, "symmetry": "E1u (⊥ c)", "relative_intensity": 38, "raman_active": false, "kinetic_energy": "Si 65%, O 35%", "motion": "stretches Si–O"}, {"frequency_cm-1": 923, "symmetry": "E2g", "relative_intensity": null, "raman_active": true, "kinetic_energy": "O 70%, Si 30%", "motion": "stretches Si–O"}, {"frequency_cm-1": 928, "symmetry": "Bu", "relative_intensity": null, "raman_active": false, "kinetic_energy": "O 81%, Si 19%", "motion": "stretches Si–O antisymmetrically"}, {"frequency_cm-1": 930, "symmetry": "Ag", "relative_intensity": null, "raman_active": true, "kinetic_energy": "O 81%, Si 19%", "motion": "stretches Si–O antisymmetrically"}, {"frequency_cm-1": 963, "symmetry": "E1u (⊥ c)", "relative_intensity": 100, "raman_active": false, "kinetic_energy": "O 72%, Si 28%", "motion": "stretches Si–O"}, {"frequency_cm-1": 993, "symmetry": "E1g", "relative_intensity": null, "raman_active": true, "kinetic_energy": "O 58%, Si 42%", "motion": "stretches Si–O antisymmetrically"}, {"frequency_cm-1": 1008, "symmetry": "E2g", "relative_intensity": null, "raman_active": true, "kinetic_energy": "O 89%", "motion": "stretches Si–O"}, {"frequency_cm-1": 1013, "symmetry": "E1u (⊥ c)", "relative_intensity": 14, "raman_active": false, "kinetic_energy": "O 90%", "motion": "stretches Si–O"}, {"frequency_cm-1": 1024, "symmetry": "Au (∥ c)", "relative_intensity": 85, "raman_active": false, "kinetic_energy": "O 58%, Si 42%", "motion": "stretches Si–O antisymmetrically"}, {"frequency_cm-1": 1032, "symmetry": "Bu", "relative_intensity": null, "raman_active": false, "kinetic_energy": "O 73%, Si 26%", "motion": "stretches Si–O"}, {"frequency_cm-1": 1042, "symmetry": "E2u", "relative_intensity": null, "raman_active": false, "kinetic_energy": "O 63%, Si 37%", "motion": "stretches Si–O antisymmetrically"}, {"frequency_cm-1": 1081, "symmetry": "Ag", "relative_intensity": null, "raman_active": true, "kinetic_energy": "O 77%, Si 23%", "motion": "stretches Si–O symmetrically"}, {"frequency_cm-1": 1181, "symmetry": "Bg", "relative_intensity": null, "raman_active": false, "kinetic_energy": "O 63%, Si 37%", "motion": "stretches Si–O antisymmetrically"}]}, "structure": {"cell": {"a": 6.828, "c": 9.753}, "sites": [["Rb", "4f", "1/3", "2/3", 0.0595], ["Ge", "2b", 0, 0, 0], ["Si", "6h", 0.3728, 0.1392, 0.25], ["O", "6h", 0.4988, 0.4175, 0.25], ["O", "12i", 0.034, 0.7919, 0.6092]], "relaxed_in": "r²SCAN", "starting_structure": "a calculated one from the Materials Cloud three-dimensional crystals database, as copied in the data set Massive Atomic Diversity"}, "ground_state": {"method": "r²SCAN", "program": "dft", "energy_above_hull_meV_per_atom": 0, "magnetic_order": "none"}, "notes_on_the_results": {"notes": ["The second strongest line, at 1024 cm⁻¹, is 85% as strong as the strongest, so a small error could make them change places.", "The Born charges, as means over directions and each element's atoms, are 1.27 for Rb, 4.26 for Ge, 3.22 for Si and −1.83 for O. A line's dipole needn't follow from the mean Born charges, since their principal values run from −2.85 to −1.21 for O."]}, "run_times": {"this_property": ["r²SCAN DFPT Γ-point phonons, permittivity and Born charges with their ground state (30 atoms, 48 k-points, further k-points of its own for the field's response): 59 s on 16 vCPUs (AMD EPYC)."]}}